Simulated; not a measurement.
{"material": "amorphous GaYO₃ on 3C-SiC", "family": "amorphous insulators on silicon, germanium and other cubic channels", "design": {"channel": "3C-SiC", "host": "Ga", "guest": "Y", "share": 0.5, "nitrogen": 0}, "what": "one cell of amorphous GaYO₃", "formula": "Ga22Y22O66", "method": "Quenched from the melt with the learned potential PET-MAD, which also gave the vibrations, and relaxed with its cell in r²SCAN (our DFT code). The gap with vibrations is from one snapshot, so its difference from the gap at rest is noisy. A gap is at Γ. It passes over one filled level for every 20 anions, and up to as many empty ones that are spread over fewer than ten atoms. The optical permittivity is from r²SCAN in VASP.", "check_against_measurements": {"summary": "This method failed its check, against internal photoemission from one group on 12 channels and photoemission from seven groups on silicon. Between channels, a change in the insulator's conduction edge over the channel's valence edge was 0.68 eV off (root mean square), where 0.5 was allowed and predicting no change gives 0.70. A change of insulator was 0.69 eV off for electrons, against 0.64, and 0.87 for holes, against 0.92. Without silica, both were about twice as far off as predicting no change. Against internal photoemission, the conduction edges of insulators other than silica lay 0.5 eV too low on silicon, on average, and 0.5 eV too high on germanium. Barriers for holes were 0.7 eV too high on average, and Al₂O₃'s and HfO₂'s on silicon 0.9 to 2.3 eV too high. Nine of the alloy channels weren't compared, SiGe among them. The channel's gap, which the barrier for electrons subtracts, is unchecked, as are the density, the permittivity and the bonds.", "properties": {}}, "caveats": ["By our own rule, a cell is partly crystallised if its cations' strongest Bragg peak is over half a perfect crystal's. Glassy ones have 0.15 to 0.4 of it, and some lie between.", "The hybrid's gaps of these glasses can miss those of real films by about 2 eV either way. Silica's is 9.9 eV against a measured 8.9 (Afanas'ev and Stesmans, 2000)."], "quench_ps": 13.8, "partly_crystallised": false, "density_g_cm3": 4.891, "optical_permittivity_zz": 3.45, "gap_ev": {"r2scan": 3.454, "hse06": 4.52, "dielectric_dependent_pbe0": 5.636, "dielectric_dependent_pbe0_with_vibrations": 5.258}, "cations": {"Ga": {"anions_around": 4.136, "median_bond_angstrom": 1.851}, "Y": {"anions_around": 6.727, "median_bond_angstrom": 2.319}}, "largest_force_left_ev_angstrom": 0.027, "structure_from_learned_potential": {"lattice_angstrom": [[11.57, 0.0, 0.0], [0.0, 11.57, 0.0], [0.0, 0.0, 11.57]], "sites_fractional": [["O", 0.8352, 0.2336, 0.9307], ["Ga", 0.6348, 0.0783, 0.0775], ["O", 0.5843, 0.3347, 0.3511], ["O", 0.0393, 0.0258, 0.2292], ["Ga", 0.6257, 0.7736, 0.8788], ["O", 0.9751, 0.6424, 0.8711], ["Ga", 0.4758, 0.4227, 0.0206], ["O", 0.6293, 0.3776, 0.9898], ["O", 0.8466, 0.2771, 0.4212], ["Y", 0.0923, 0.6768, 0.4563], ["O", 0.5227, 0.3186, 0.7291], ["Y", 0.1343, 0.9429, 0.9545], ["O", 0.4963, 0.0244, 0.1269], ["Y", 0.2429, 0.1834, 0.4954], ["O", 0.0832, 0.3633, 0.9849], ["O", 0.7537, 0.9751, 0.0746], ["O", 0.8794, 0.2711, 0.666], ["Y", 0.4238, 0.8415, 0.1131], ["Ga", 0.9903, 0.4358, 0.0885], ["O", 0.2088, 0.1839, 0.2998], ["O", 0.7007, 0.5641, 0.2475], ["Ga", 0.8691, 0.7731, 0.5817], ["Ga", 0.841, 0.5977, 0.799], ["O", 0.216, 0.1103, 0.0674], ["Y", 0.0789, 0.9343, 0.6329], ["O", 0.4267, 0.1712, 0.4844], ["O", 0.235, 0.0455, 0.6382], ["O", 0.043, 0.0808, 0.8219], ["Ga", 0.1437, 0.6936, 0.163], ["Y", 0.2063, 0.2991, 0.121], ["O", 0.2828, 0.9192, 0.2315], ["O", 0.8426, 0.0602, 0.3655], ["Y", 0.9923, 0.1865, 0.3406], ["O", 0.5041, 0.0047, 0.6854], ["O", 0.3648, 0.3137, 0.0043], ["Y", 0.67, 0.5705, 0.0511], ["O", 0.2354, 0.451, 0.2514], ["Y", 0.3932, 0.6649, 0.5229], ["O", 0.3063, 0.7412, 0.6687], ["Ga", 0.5785, 0.4798, 0.298], ["O", 0.029, 0.5758, 0.1458], ["Ga", 0.348, 0.5671, 0.2605], ["Y", 0.9839, 0.3382, 0.8126], ["O", 0.2666, 0.684, 0.3681], ["O", 0.9485, 0.8934, 0.9367], ["O", 0.6997, 0.9057, 0.8438], ["O", 0.7481, 0.1036, 0.7449], ["Y", 0.3945, 0.1106, 0.9878], ["Ga", 0.1652, 0.4175, 0.5981], ["O", 0.2951, 0.5285, 0.8012], ["O", 0.1642, 0.8618, 0.7922], ["O", 0.6188, 0.998, 0.4392], ["O", 0.5012, 0.5503, 0.9305], ["Ga", 0.1937, 0.0494, 0.2156], ["Y", 0.6894, 0.1792, 0.3506], ["O", 0.4822, 0.4978, 0.1627], ["O", 0.8334, 0.4437, 0.0828], ["O", 0.5957, 0.8266, 0.249], ["O", 0.2073, 0.5673, 0.5595], ["O", 0.9864, 0.5236, 0.3943], ["O", 0.3433, 0.9245, 0.9557], ["O", 0.4529, 0.5371, 0.3832], ["Y", 0.5149, 0.3497, 0.5355], ["Ga", 0.5708, 0.8518, 0.4042], ["O", 0.0375, 0.0909, 0.4998], ["O", 0.8176, 0.4444, 0.7945], ["Ga", 0.2747, 0.8474, 0.3726], ["Y", 0.1497, 0.6512, 0.7433], ["Ga", 0.9514, 0.7464, 0.9924], ["O", 0.8779, 0.7474, 0.4242], ["O", 0.3169, 0.3486, 0.5867], ["O", 0.3047, 0.6774, 0.1483], ["O", 0.5941, 0.7252, 0.4994], ["O", 0.106, 0.3342, 0.4648], ["O", 0.5867, 0.1191, 0.9235], ["Ga", 0.7585, 0.3059, 0.0501], ["Y", 0.8385, 0.1151, 0.568], ["Ga", 0.6167, 0.0282, 0.7904], ["Y", 0.3522, 0.8964, 0.7549], ["O", 0.3159, 0.1511, 0.8278], ["O", 0.0244, 0.7405, 0.6235], ["O", 0.0321, 0.3374, 0.2164], ["Y", 0.3459, 0.3407, 0.7818], ["O", 0.1413, 0.8742, 0.4572], ["O", 0.4126, 0.8533, 0.4475], ["O", 0.7035, 0.2004, 0.155], ["O", 0.0309, 0.4763, 0.6764], ["O", 0.6519, 0.1968, 0.5495], ["Ga", 0.7041, 0.8358, 0.1312], ["Ga", 0.6482, 0.6066, 0.5874], ["Ga", 0.1007, 0.4283, 0.3342], ["Y", 0.9666, 0.9186, 0.3646], ["O", 0.7296, 0.656, 0.8937], ["O", 0.4877, 0.7594, 0.8067], ["O", 0.1069, 0.7736, 0.034], ["O", 0.0471, 0.7525, 0.2769], ["O", 0.5048, 0.5627, 0.6529], ["O", 0.887, 0.9286, 0.5922], ["Ga", 0.4359, 0.6061, 0.7951], ["Ga", 0.5358, 0.0796, 0.5473], ["O", 0.7847, 0.6643, 0.6595], ["O", 0.59, 0.766, 0.0374], ["Ga", 0.1764, 0.1378, 0.7571], ["Y", 0.7006, 0.2927, 0.7805], ["Y", 0.8468, 0.0361, 0.8996], ["Y", 0.8792, 0.6302, 0.2697], ["O", 0.8289, 0.7313, 0.1078], ["Y", 0.8785, 0.4149, 0.5436], ["O", 0.6943, 0.4642, 0.5405], ["O", 0.1523, 0.2913, 0.7241]]}, "structure_after_r2scan": {"lattice_angstrom": [[11.359, -0.097, 0.239], [-0.097, 11.713, 0.011], [0.239, 0.011, 11.607]], "sites_fractional": [["O", 0.838, 0.2324, 0.9295], ["Ga", 0.6334, 0.0783, 0.0792], ["O", 0.5866, 0.3373, 0.3547], ["O", 0.0422, 0.0233, 0.2346], ["Ga", 0.6312, 0.7696, 0.8829], ["O", 0.9779, 0.6358, 0.8726], ["Ga", 0.4761, 0.4248, 0.0107], ["O", 0.6313, 0.3754, 0.9856], ["O", 0.849, 0.2749, 0.4242], ["Y", 0.0869, 0.6783, 0.4571], ["O", 0.5202, 0.316, 0.7337], ["Y", 0.1349, 0.9416, 0.9474], ["O", 0.4879, 0.0264, 0.1216], ["Y", 0.2411, 0.1893, 0.4927], ["O", 0.0855, 0.3614, 0.9852], ["O", 0.7519, 0.9753, 0.0741], ["O", 0.8803, 0.2731, 0.6695], ["Y", 0.4214, 0.8451, 0.1076], ["Ga", 0.9931, 0.4369, 0.0907], ["O", 0.2112, 0.1854, 0.2968], ["O", 0.6994, 0.5652, 0.2435], ["Ga", 0.8651, 0.775, 0.5877], ["Ga", 0.8419, 0.5956, 0.7978], ["O", 0.2171, 0.1076, 0.0671], ["Y", 0.0779, 0.9354, 0.6363], ["O", 0.4281, 0.1751, 0.4873], ["O", 0.2341, 0.0514, 0.6319], ["O", 0.0405, 0.0677, 0.8156], ["Ga", 0.1415, 0.697, 0.1594], ["Y", 0.2076, 0.2968, 0.1188], ["O", 0.2867, 0.9205, 0.2362], ["O", 0.8414, 0.0615, 0.368], ["Y", 0.9954, 0.184, 0.3382], ["O", 0.504, 0.008, 0.692], ["O", 0.3666, 0.3121, 0.999], ["Y", 0.6723, 0.5679, 0.0531], ["O", 0.2369, 0.4526, 0.2441], ["Y", 0.391, 0.6583, 0.5189], ["O", 0.3234, 0.7182, 0.6875], ["Ga", 0.5751, 0.4763, 0.2936], ["O", 0.0287, 0.5755, 0.1493], ["Ga", 0.348, 0.5716, 0.2529], ["Y", 0.9802, 0.345, 0.8152], ["O", 0.2669, 0.6864, 0.3651], ["O", 0.9466, 0.8887, 0.9315], ["O", 0.7029, 0.9037, 0.844], ["O", 0.7538, 0.1012, 0.7447], ["Y", 0.3967, 0.1116, 0.9776], ["Ga", 0.1679, 0.4221, 0.5956], ["O", 0.2852, 0.5221, 0.8052], ["O", 0.1694, 0.858, 0.7848], ["O", 0.6124, 0.0009, 0.4419], ["O", 0.5022, 0.5489, 0.9182], ["Ga", 0.1996, 0.049, 0.2159], ["Y", 0.6889, 0.1803, 0.3543], ["O", 0.4862, 0.4973, 0.1544], ["O", 0.8343, 0.4413, 0.0781], ["O", 0.5924, 0.8325, 0.2534], ["O", 0.2062, 0.5735, 0.5579], ["O", 0.9854, 0.525, 0.3947], ["O", 0.346, 0.9251, 0.9481], ["O", 0.4493, 0.5415, 0.3743], ["Y", 0.5198, 0.3523, 0.5425], ["Ga", 0.5684, 0.8542, 0.4098], ["O", 0.0399, 0.0948, 0.498], ["O", 0.8117, 0.4451, 0.7938], ["Ga", 0.2761, 0.847, 0.3749], ["Y", 0.1456, 0.6464, 0.7451], ["Ga", 0.9478, 0.7445, 0.9889], ["O", 0.877, 0.7442, 0.4314], ["O", 0.3189, 0.3553, 0.5864], ["O", 0.3054, 0.681, 0.1429], ["O", 0.5953, 0.727, 0.5011], ["O", 0.1077, 0.3409, 0.464], ["O", 0.5949, 0.1185, 0.9225], ["Ga", 0.7578, 0.3046, 0.0492], ["Y", 0.8417, 0.1188, 0.5687], ["Ga", 0.6213, 0.0225, 0.7907], ["Y", 0.3607, 0.8841, 0.7537], ["O", 0.3042, 0.1554, 0.831], ["O", 0.0198, 0.7404, 0.6294], ["O", 0.0305, 0.3385, 0.2176], ["Y", 0.3383, 0.3426, 0.785], ["O", 0.139, 0.8721, 0.4616], ["O", 0.4072, 0.8498, 0.4603], ["O", 0.7002, 0.1998, 0.1563], ["O", 0.0306, 0.479, 0.6769], ["O", 0.6529, 0.1975, 0.554], ["Ga", 0.704, 0.8354, 0.1334], ["Ga", 0.648, 0.6077, 0.5859], ["Ga", 0.0997, 0.4305, 0.3316], ["Y", 0.9641, 0.9191, 0.372], ["O", 0.7438, 0.6635, 0.9041], ["O", 0.4971, 0.7565, 0.808], ["O", 0.1051, 0.7753, 0.0312], ["O", 0.047, 0.7543, 0.2787], ["O", 0.5011, 0.5551, 0.6459], ["O", 0.8868, 0.9293, 0.5862], ["Ga", 0.4277, 0.6085, 0.7878], ["Ga", 0.5318, 0.0836, 0.5531], ["O", 0.7766, 0.6673, 0.668], ["O", 0.5901, 0.7642, 0.0419], ["Ga", 0.1726, 0.1392, 0.7515], ["Y", 0.6975, 0.2874, 0.7869], ["Y", 0.8489, 0.0346, 0.8985], ["Y", 0.877, 0.6329, 0.2746], ["O", 0.8302, 0.7331, 0.1139], ["Y", 0.8819, 0.4121, 0.5445], ["O", 0.6999, 0.4697, 0.5364], ["O", 0.1459, 0.2902, 0.7206]]}, "run_times": ["r²SCAN and HSE06 on the channel's crystal in our DFT code (8 atoms): 9 s on 16 vCPUs (AMD EPYC).", "melt, quench and vibrations of the glass with PET-MAD, 6 runs (110 atoms): 2,255 to 2,352 s each on 4 vCPUs (AMD EPYC).", "r²SCAN relaxation of the glass in our DFT code, 6 runs (110 atoms): 158 to 882 s each on 16 vCPUs (AMD EPYC, Intel Xeon).", "levels of the glass in our DFT code, once with HSE06 and twice with dielectric-dependent PBE0, 6 runs (110 atoms): 280 to 1,529 s each on 16 vCPUs (AMD EPYC, Intel Xeon).", "melt and quench of the insulator on the channel with PET-MAD, 10 runs (235 atoms): 532 to 2,068 s each on 16 vCPUs (AMD EPYC, Intel Xeon).", "r²SCAN relaxation of the stack in our DFT code, 10 runs (235 atoms): 98 to 202 s each on 16 vCPUs (AMD EPYC, Intel Xeon)."]}